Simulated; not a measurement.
{"formula": "MgCdGeCl6", "space_group": "P4_2nm", "property": "electric field gradients and quadrupole couplings", "method": {"name": "r²SCAN+rVV10", "program": "dft", "known_error": "In our tests on 74 crystals, 83 quadrupole couplings of various elements lay typically 10% from the measured ones, and within 25% four times in five, though small ones can be far off."}, "notes": ["The gradients are for atoms at rest. Vzz is the tensor's principal value of largest size. A coupling is the size of eQVzz/h, for the isotope's tabulated quadrupole moment Q (Stone, IAEA, INDC(NDS)-0833, 2021). A site's number counts its element's sites in the structure's order.", "The remaining notes are on the crystal's structure and ground state.", "The gap of a halide in r²SCAN+rVV10 is typically 25 to 35% too narrow, by our tests."], "structure": {"cell": {"a": 6.116, "c": 11.626}, "sites": [["Mg", "2a", 0, 0, 0], ["Cd", "2a", 0, 0, 0.3342], ["Ge", "2a", 0, 0, 0.6677], ["Cl", "4c", 0.1923, 0.1923, 0.1608], ["Cl", "4c", 0.1944, 0.1944, 0.8412], ["Cl", "4c", 0.2079, 0.2079, 0.4974]], "relaxed_in": "r²SCAN+rVV10", "starting_structure": "a calculated one from the Alexandria database"}, "values": {"sites": {"Mg": {"Vzz_1e21_V_per_m2": -0.33, "asymmetry": 0.62, "isotope": "25Mg", "quadrupole_coupling_size_MHz": 1.6, "highest_NQR_line_MHz": 0.451}, "Cd": {"Vzz_1e21_V_per_m2": -2.17, "asymmetry": 0.74}, "Ge": {"Vzz_1e21_V_per_m2": -1.44, "asymmetry": 0.66, "isotope": "73Ge", "quadrupole_coupling_size_MHz": 6.83, "highest_NQR_line_MHz": 1.1}, "Cl1": {"Vzz_1e21_V_per_m2": -10.3, "asymmetry": 0.48, "Vzz_axis": "at right angles to c", "isotope": "35Cl", "quadrupole_coupling_size_MHz": 20.4, "highest_NQR_line_MHz": 10.6}, "Cl2": {"Vzz_1e21_V_per_m2": -10.3, "asymmetry": 0.5, "Vzz_axis": "at right angles to c", "isotope": "35Cl", "quadrupole_coupling_size_MHz": 20.4, "highest_NQR_line_MHz": 10.6}, "Cl3": {"Vzz_1e21_V_per_m2": -10.7, "asymmetry": 0.32, "Vzz_axis": "at right angles to c", "isotope": "35Cl", "quadrupole_coupling_size_MHz": 21.1, "highest_NQR_line_MHz": 10.7}}}, "ground_state": {"method": "r²SCAN+rVV10", "program": "dft", "energy_above_hull_meV_per_atom": 55, "magnetic_order": "none"}, "notes_on_the_results": {"notes": ["By Löwdin's projections, Cl1's p orbital along the axis of Vzz holds 1.97 electrons, and the two across it 1.82 each on average; Cl2's p orbital along the axis of Vzz holds 1.97 electrons, and the two across it 1.82 each on average; Cl3's p orbital along the axis of Vzz holds 1.97 electrons, and the two across it 1.82 each on average. These counts move charge from anions to cations, so they compare only between sites with like neighbours, and to about 0.03 electron. In our tests an imbalance of under 0.2 electron followed the gradient poorly."]}, "run_times": {"this_property": ["r²SCAN+rVV10 single point with electric field gradients (18 atoms, 100 k-points): 46 s on 4 vCPUs (Intel Xeon).", "r²SCAN+rVV10 single point (18 atoms, 100 k-points): 65 s on 4 vCPUs (Intel Xeon).", "Together these used 7.4 vCPU-minutes."]}}